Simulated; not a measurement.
{"formula": "Er", "space_group": "P6_3/mmc", "property": "the elastic constants, and the bulk, shear and Young's moduli", "method": {"name": "small strains, starting from the crystal as relaxed in vdW-DF-cx", "program": "VASP 6.6.1", "run_in": "vdW-DF-cx", "as_run": ["VASP strained the relaxed crystal, in vdW-DF-cx."], "in_general": "The cell is strained slightly along each independent direction, its atoms are relaxed, and the elastic constants are read from the stresses, in the ground state's own method and magnetic order. The moduli are Hill's means for a dense polycrystal at 0 K. They say how a perfect crystal gives at first, and nothing of when it yields or breaks. Our DFT code, VASP or ABINIT gives the forces and stresses, and our own scripts fit the constants to them. Outside our DFT code they also relax the atoms, and they correct VASP's stress for its cutoff.", "caveats": ["Our PAW files hold the 4f electrons of Er in the core, as those of a trivalent ion, so its 4f moments and levels are left out unless a method treats that shell by name."]}, "notes": ["VASP strained the relaxed crystal, in vdW-DF-cx."], "values": {"bulk_modulus_in_GPa": 47, "shear_modulus_in_GPa": 31, "Young's_modulus_in_GPa": 75}, "structure": {"cell": {"a": 3.519, "c": 5.46}, "sites": [["Er", "2c", "1/3", "2/3", 0.25]], "relaxed_in": "vdW-DF-cx", "starting_structure": "a measured one from the Crystallography Open Database"}, "notes_on_the_results": {"notes": ["Elastic constants in GPa (atoms relaxed under strains of about 2%, x along a and y in the plane of a and b): C₁₁ = 85.1, C₁₂ = 24.7, C₁₃ = 25.9, C₃₃ = 96.1, C₄₄ = 29.8.", "A polycrystal, by Hill's mean: bulk modulus 46.5 GPa, shear modulus 30.6 GPa, Young's modulus 75.3 GPa, Poisson's ratio 0.23."]}, "run_times": {"this_calculation": ["The learned potential PET-OMat, finite-difference Hessian to precondition DFT's relaxation, 4 runs (2 atoms): 1 to 9 s each on 4 vCPUs (Intel Xeon), summing to 19 s.", "VASP, vdW-DF-cx relaxation in a fixed cell for the elastic constants, 4 runs (2 atoms, 7,935 k-points): from 77 s (1 step) to 5.9 min (3 steps) on 16 vCPUs (Intel Xeon), summing to 14 min.", "Together these used 3.7 vCPU-hours."]}}